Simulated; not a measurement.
{"formula": "SmRuGe", "space_group": "P4/nmm", "property": "electric field gradients and quadrupole couplings", "method": {"name": "r²SCAN", "program": "our DFT code", "known_error": "In our tests on 74 crystals, 83 quadrupole couplings of various elements lay typically 10% from the measured ones, and within 25% four times in five, though small ones can be far off."}, "notes": ["The gradients are for atoms at rest. Vzz is the tensor's principal value of largest size. A coupling is the size of eQVzz/h, for the isotope's tabulated quadrupole moment Q (Stone, IAEA, INDC(NDS)-0833, 2021).", "In our tests on five metals of lanthanides with 4f in the core, each relaxed in both codes, our DFT code's and VASP's gradients at atoms other than the lanthanide and Pt differed by up to a quarter, and small ones and their asymmetries by more.", "Any hyperfine field from the 4f moments of Sm is left out.", "The remaining notes are on the crystal's structure and ground state.", "A real form can lie above another if it is made at high pressure or temperature. DFT can also misrank two forms, as r²SCAN puts rutile above anatase, and hcp Co above bcc.", "Sm is calculated as trivalent, with its 4f electrons held in the core, so their moment and levels are left out. Its PAW file is pslibrary's, regenerated with an added f projector that was set by agreement with VASP."], "caution": "Some of these results are doubtful; see the notes after them.", "values": {"sites": {"Sm": {"Vzz_1e21_V_per_m2": null}, "Ru": {"Vzz_1e21_V_per_m2": 4.23, "asymmetry": 0.0, "isotope": "101Ru", "quadrupole_coupling_size_MHz": 47.0, "highest_NQR_line_MHz": 14.1}, "Ge": {"Vzz_1e21_V_per_m2": -1.21, "asymmetry": 0.0, "Vzz_axis": "along c", "isotope": "73Ge", "quadrupole_coupling_size_MHz": 5.74, "highest_NQR_line_MHz": 0.957}}}, "structure": {"origin_choice": 2, "cell": {"a": 4.298, "c": 6.689}, "sites": [["Sm", "2c", 0.25, 0.25, 0.3099], ["Ru", "2a", 0.75, 0.25, 0], ["Ge", "2c", 0.25, 0.25, 0.8031]], "relaxed_in": "r²SCAN", "starting_structure": "a calculated one from the Materials Project"}, "ground_state": {"method": "r²SCAN", "program": "our DFT code", "energy_above_hull_meV_per_atom": 33, "magnetic_order_without_4f_moments": "none"}, "notes_on_the_results": {"notes": ["In 10²¹ V/m², Vzz comes out as −4.05 (asymmetry 0.00) at Sm. That isn't given as a value, since the 4f electrons are frozen as a round shell, which leaves out their own gradient.", "By Löwdin's projections, Ge's p orbital along the axis of Vzz holds 1.07 electrons, and the two across it 0.98 each on average. These counts move charge from anions to cations, so they compare only between sites with like neighbours, and to about 0.03 electron. In our tests an imbalance of under 0.2 electron followed the gradient poorly.", "At Ru, a coarser mesh of k-points may change the gradient by up to a quarter, or by 0.04 × 10²¹ V/m² where it is small.", "The remaining notes are on the crystal's structure and ground state.", "The crystal lies 33 meV per atom above another structure of this formula, one from Alexandria in space group I4/mmm."]}, "run_times": {"this_property": ["Our DFT code, r²SCAN single point with electric field gradients (6 atoms, 3,136 k-points): 13 s on 16 vCPUs (AMD EPYC).", "Our DFT code, r²SCAN single point with electric field gradients (6 atoms, 1,452 k-points): 20 s on 4 vCPUs (AMD EPYC).", "Our DFT code, r²SCAN single point (6 atoms, 720 k-points): 15 s on 4 vCPUs (AMD EPYC).", "Together these used 5.8 vCPU-minutes."]}}